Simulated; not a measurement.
{"formula": "BaLa2CuO5", "space_group": "I4/mcm", "property": "refractive index and optical absorption", "method": {"name": "r²SCAN by independent particles, moved to HSE06's gap, without excitons, local fields, phonons or spin–orbit coupling", "program": "dft", "known_error": "We have no test on magnets, and in our tests on 54 other crystals with direct gaps over 1.2 eV, it missed the refractive index measured below the gap by 3% on average."}, "notes": ["The onsets share the error of HSE06's gap. In our tests on nine magnetic oxides of copper, HSE06's gap was always wider than the measured one, by 1.4 eV on average.", "Coordinates of k are in the reciprocal axes of the conventional cell.", "The remaining notes are on the crystal's structure and ground state.", "r²SCAN can choose the wrong magnetic order, or give one to a crystal that really has none."], "caution": "Some of these results are doubtful; see the notes after them.", "structure": {"cell": {"a": 6.88, "c": 11.634}, "sites": [["Ba", "4a", 0, 0, 0.25], ["La", "8h", 0.1738, 0.6738, 0], ["Cu", "4b", 0, 0.5, 0.25], ["O", "4c", 0, 0, 0], ["O", "16l", 0.142, 0.642, 0.368]], "relaxed_in": "r²SCAN", "starting_structure": "a calculated one from the Alexandria database"}, "values": {"refractive_index_at_long_wavelengths": 2.05, "electronic_permittivity": 4.22, "refractive_index_at_589_nm": 2.12, "refractive_index_at_589_nm_by_polarisation": {"across c": 2.1, "along c": 2.15}, "birefringence_at_long_wavelengths": 0.058, "birefringence_at_589_nm": 0.081, "abbe_number": null, "onset_of_direct_absorption_at_1_per_μm_eV": 3.27, "onset_above_band_gap_eV": 0.68, "onset_of_direct_absorption_at_10_per_μm_eV": 3.33, "direct_absorption_at_589_nm_per_μm": 0, "efficiency_of_an_ideal_solar_cell_0.5_μm_thick_by_direct_absorption_percent": 3.1}, "ground_state": {"method": "r²SCAN", "program": "dft", "energy_above_hull_meV_per_atom": 55, "magnetic_order": "antiferromagnetic"}, "notes_on_the_results": {"notes": ["Every transition is moved up by 2.09 eV, which makes the least direct gap 2.62 eV, as in HSE06. The band gap in HSE06 is 2.60 eV, and without phonons nothing is absorbed between the two.", "The transition across r²SCAN's least direct gap, at the zone-boundary point k = (0.5, 0.5, 0), is forbidden or nearly so: its Kane energy 2|p|²/m is under 0.01 eV. No transition at that point up to 3.0 eV higher has a mean Kane energy of 1 eV.", "Direct absorption that is under 1 per μm, but can still matter in a thick piece, begins at the least direct gap of 2.62 eV.", "Some polarisation reaches 1 per μm at 3.26 eV, and at 3.42 eV all of them do, a spread of 0.16 eV. By axis, it is first reached at 3.27 eV across c and 3.28 eV along c.", "Up to 10 eV, the mean ε₂, smoothed by 0.1 eV, has peaks of 1.2 at 3.5 eV, 1.2 at 4.4 eV, 0.89 at 5.0 eV and 0.86 at 5.6 eV.", "The mean index rises by 0.0576 from 656 to 486 nm, for an Abbe number of 19.4, which doesn't count, since the crystal absorbs at or near those wavelengths.", "Sunlight (AM1.5G) offers 5.1 mA/cm² above the band gap of 2.60 eV, of which a film 500 nm thick on a mirror, with no reflection at its front, absorbs 1.5. With only the radiative loss of a perfect absorber with that gap, a film's efficiency would be 3.1%. That is as uncertain as the absorption near the edge.", "The shift exceeds the gap that it corrects, so the strength of the absorption near the edge is uncertain. Where that absorption is strong, the index is uncertain too, even at long wavelengths. In a magnet one shift for all transitions is crude, and those within an ion's own shell, which colour many such crystals, are missing. Its magnetic order, with its orbitals, has less symmetry than the given structure, and so adds to any difference between polarisations. Domains, or warmth, would average that part out. r²SCAN misplaces the f levels of La, so the transitions from or to them are unreliable.", "The order of its spins splits polarisations that the given structure makes alike, so the spread of the onsets is unsure, and the birefringence may owe something to that order.", "The remaining notes are on the crystal's structure and ground state.", "The crystal lies 55 meV per atom above another structure of this formula, one from our own calculations in space group P4/mbm.", "A distortion to a lower symmetry strains the crystal by up to 0.8% and shifts atoms by up to 0.06 Å, which is averaged out in the structure that is given.", "Without a U, the gap in r²SCAN of a compound with moments on an open d shell can be several times too narrow."]}, "run_times": {"this_property": ["HSE06 single point with band energies (18 atoms, 3×3×3 k-mesh, bands at 7 k-points, spin-polarised): 71 s on 16 vCPUs (AMD EPYC).", "r²SCAN single point with independent-particle optics (18 atoms, 128 k-points, 197 bands, k·p interpolation between the k-points, spin-polarised): 97 s on 16 vCPUs (AMD EPYC).", "r²SCAN single point with independent-particle optics (18 atoms, 128 k-points, 1 k-point for the optics, 82 empty bands, spin-polarised): 73 s on 16 vCPUs (AMD EPYC).", "Together these used 64 vCPU-minutes."]}}